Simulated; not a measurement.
{"formula": "ZnGa2Se4", "space_group": "I-4", "property": "second-order optical susceptibility", "method": {"name": "r²SCAN perturbation theory to third order, for the electrons at low frequency with the ions held", "program": "The DFT code, with our own scripts for the figures over directions", "known_error": "In our tests on 17 crystals with gaps over 1.5 eV in r²SCAN, a main entry was typically 15% from the one measured with infrared light and at worst 3 times it, in NaNO₂, and small entries were far rougher."}, "notes": ["The response has local fields but no excitons, and keeps r²SCAN's own gap, which is about 2.0 eV on its k-mesh, though a mesh can miss the band edges.", "d is half of χ⁽²⁾, in Voigt's notation with x, y and z along a, b and c. Symmetry, and Kleinman's at low frequency, gives the entries that aren't listed, and all change sign in the inverted crystal.", "A powder's d is Kurtz and Perry's root mean square over orientations, which ignores phase matching. The largest d is a size, without its sign.", "Miller's ratio is the powder's d over the cube of the mean linear susceptibility.", "The remaining notes are on the crystal's structure and ground state.", "The gap in r²SCAN is typically 20 to 30% too narrow, by our tests."], "values": {"powder_d_pm_per_V": 30.3, "largest_d_with_pump_and_harmonic_polarised_alike_pm_per_V": 41.4, "light_polarised_for_that_d": "at θ = 55° from z and φ = −43° from x", "d_pm_per_V": {"d14": 35.7, "d31": -2.96}, "refractive_indices_for_light_polarised": {"across c": 2.585, "along c": 2.615}, "miller_ratio_pm_per_V": 0.161}, "structure": {"cell": {"a": 5.569, "c": 10.929}, "sites": [["Zn", "2a", 0, 0, 0], ["Ga", "2b", 0, 0, 0.5], ["Ga", "2c", 0, 0.5, 0.25], ["Se", "8g", 0.2362, 0.257, 0.6322]], "relaxed_in": "r²SCAN", "starting_structure": "a calculated one from the Materials Project"}, "ground_state": {"method": "r²SCAN", "program": "dft", "energy_above_hull_meV_per_atom": 0, "magnetic_order": "none"}, "run_times": {"this_property": ["r²SCAN DFPT Raman tensors and χ⁽²⁾ with their ground state (7 atoms, 4×4×4 k-mesh, 7×7×7 k-mesh for the density and further k-points of its own for the field's response): 3.3 min on 16 vCPUs (AMD EPYC)."]}}